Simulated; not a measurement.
{"formula": "Sr2BiScO6", "space_group": "P2_1/c", "property": "point defect", "of": {"defect": "Mg on Sc's site"}, "method": {"name": "HSE06 supercell at one k-point, with the atoms held where r²SCAN left them after a search in PBEsol, and corrected for its size", "program": "VASP 6.6.1, with our DFT code for the band gap and the permittivities, and pydefect 0.10.1 for the correction", "known_error": "Only two deep acceptors' levels were checked, which were 0.06 and 0.13 eV deeper than measured; it binds localised holes less deeply than our study in r²SCAN, by up to 2 eV in the widest gaps."}, "notes": ["Charges from +3 to −1 were calculated, in a supercell of 80 atoms whose images lie 11.6 Å apart. There, at one mean-value k-point, away from Γ, VASP relaxed 13 defect structures with PBEsol, and then, with r²SCAN, the best at each charge that the defect held. A relaxation stops, often at its first step in the second functional, once it is predicted to gain under 4 meV more in the first or 8 meV in the second, and that gain is counted. One that runs out of steps may have up to 50 meV left. The size correction (after Kumagai and Oba) uses a static permittivity of 19 to 22 by axis.", "This Mg has no valence electron left to give once the defect's charge is −1, so at +1 the further holes are on the host's atoms, some of which may have formed a new bond. Only the nearest neighbours are listed, so longer bonds may be left out.", "In such a compound of Bi, HSE06's gap may be too wide as well as too narrow, and the levels' depths err with it.", "The remaining notes are on the crystal's structure and ground state.", "The gap in r²SCAN is typically 20 to 30% too narrow, by our tests."], "caution": "Some of these results are doubtful; see the notes after them.", "structure": {"cell": {"a": 5.784, "b": 5.827, "c": 10.031, "beta": 125.2}, "sites": [["Sr", "4e", 0.2572, 0.0334, 0.7501], ["Bi", "2a", 0, 0, 0], ["Sc", "2d", 0.5, 0, 0.5], ["O", "4e", 0.1758, 0.0187, 0.2499], ["O", "4e", 0.2512, 0.7135, 0.0391], ["O", "4e", 0.3257, 0.2134, 0.0391]], "relaxed_in": "r²SCAN", "starting_structure": "a calculated one from the Alexandria database"}, "values": {"host_band_gap_eV": 3.71, "stable_charges": [2, 1, -1], "transition_levels": [{"charges": "+2/+1", "above_valence_band_eV": 0.7, "below_conduction_band_eV": 3.01}, {"charges": "+1/-1", "above_valence_band_eV": 0.95, "below_conduction_band_eV": 2.75}]}, "ground_state": {"method": "r²SCAN", "program": "our DFT code", "energy_above_hull_meV_per_atom": 0, "magnetic_order": "none"}, "notes_on_the_results": {"notes": ["VASP then ran HSE06 on four of the defect's structures and on the perfect cell, with the atoms held. Those are the states that were stable in r²SCAN or might become so, and the hybrid hasn't tested any other charge. The valence-band top is the perfect cell's highest level, moved by r²SCAN's step from its k-point to the true top, and the gap of 3.7 eV is HSE06's by our DFT code. These values leave out spin–orbit coupling, which widens the ground state's gap by 0.04 eV.", "As the Fermi level rises through the gap, the defect's charge goes from +2 to +1, then −1. (+2/+1) lies 0.70 eV above the valence-band top and 3.01 eV below the conduction-band bottom. (+1/−1) lies 0.95 eV above the valence-band top and 2.75 eV below the conduction-band bottom. It takes more than one electron at once (negative U), and there the charge 0 lies 0.32 eV higher.", "Counting from the valence-band top, the study from r²SCAN's energies, in the same gap, has (+2/0) unsettled at 0.80 eV; (0/−1) at 0.86 eV. That study's energy at a charge of 0 isn't plain r²SCAN's, whose self-interaction tends to spread a carrier. The trapped hole's energy is taken from its orbital, as calculated in the same structure without that carrier.", "At a charge of −1, it has 6 O at 2.10 Å, where Sc had 6 O at 2.10 Å. At a charge of +1, it has 6 O at 1.97 to 2.14 Å, where Sc had 6 O at 2.10 Å, and one O atom has moved 1.1 Å off its site. At a charge of +2, with one unpaired electron and 78% of the atoms' spin on two O, it has 6 O at 1.91 to 2.20 Å, where Sc had 6 O at 2.10 Å, and lies 0.4 Å off the site, and one O atom has moved 1.3 Å off its site.", "At a charge of +2, HSE06 leaves a force of 2.5 eV/Å, net of any in the perfect cell, on an atom, so that state might gain up to some tenths of an eV by relaxing. With self-interaction taken out, the study in r²SCAN traps a hole 0.86 eV from the valence-band top, at a charge of 0. Methods can differ by half an eV or more on such a carrier, even on one structure."]}, "run_times": {"this_property": ["Our DFT code, r²SCAN single point (20 atoms, 36 k-points): 10 s on 4 vCPUs (Intel Xeon).", "Our DFT code, HSE06 single point with band energies (20 atoms, 36 k-points, bands at 5 k-points): 91 s on 16 vCPUs (Intel Xeon).", "Our DFT code, r²SCAN single point with band energies (20 atoms, 64 k-points, bands at 4 k-points): 52 s on 4 vCPUs (Intel Xeon).", "Our DFT code, r²SCAN DFPT Γ-point phonons, permittivity and Born charges with their ground state (20 atoms, 60 k-points, 144-point k-mesh for the field's response in a reduced basis): 12 min on 16 vCPUs (Intel Xeon).", "pydefect, finite-size charge corrections, 21 runs: 2 to 3 s each on 4 vCPUs (AMD EPYC), summing to 50 s.", "Its runs, timed or not, include those on the perfect crystal, and the semilocal search for the defect's structures."]}}